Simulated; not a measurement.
{"formula": "TlPbPuBr6", "space_group": "P-31c", "property": "relaxed structure and formation energy", "method": {"name": "r²SCAN+rVV10", "program": "dft", "known_error": "On compounds of Pa to Cm in our tests, with or without rVV10, it missed over 50 measured formation enthalpies by 0.07 to 0.08 eV per atom and 147 volumes by 2.2% on average."}, "notes": ["A learned potential took the relaxation's first steps, and DFT finished it. No distortion of lower symmetry was looked for, except any that an order of spins or orbitals brings, so the crystal may be unstable against one.", "The values with spin–orbit coupling rest on a further run, with no atom moved and the spins started along c. All the others leave it out. With Pa to Cm we haven't tested the coupling's effect on the formation energy against measurement, and it can differ much between functionals and between programs.", "The hull is built from a list of measured and predicted phases of these elements, in the same method. Most of those were relaxed by a learned potential and then loosely by DFT, which in a few left the potential's cell as it was.", "In our tests the cohesive energies of Th to Cm missed by up to 1 eV per atom.", "Without spin–orbit coupling, which lowers free atoms of Tl, Pb, Bi and Po, the cohesive energy is too high.", "The density takes Pu's mass number as 244.", "Our list of phases has no other structure of this formula, so none was compared.", "A partly filled 5f shell has several states in r²SCAN, and a calculation can end in one that is up to 0.1 eV per atom above the lowest, with another gap and another ranking of the magnetic orders.", "The moments on plutonium are the spins alone, without the orbital moment, which opposes the spin and is usually as large or larger. The real moments on plutonium, and their order, may be quite different, or they may vanish. With five 5f electrons plutonium's real moment is about 1 μB at most, and with six it is zero, so a larger spin here doesn't mean a larger real moment.", "Plutonium has no stable isotope, so this crystal is radioactive.", "Its gap is called direct or indirect in the zone of the magnetic cell, which is twice as large as the crystal's primitive cell and folds its bands. r²SCAN puts the filled 5f levels of plutonium too high and the empty ones too low, so the real gap may be much wider than r²SCAN's, as it was by 1.5 to 2 eV in our tests of three dioxides.", "With spin–orbit coupling a gap in r²SCAN+rVV10 is usually too narrow, so it needn't be nearer the real one than the gap without.", "r²SCAN+rVV10 can choose the wrong magnetic order, or give one to a crystal that really has none."], "caution": "Some of these results are doubtful; see the notes after them.", "values": {"formation_energy_eV_per_atom": -1.388, "energy_above_hull_meV_per_atom": 56, "cohesive_energy_eV_per_atom": 3.39, "band_gap_eV": 1.13, "gap_is_direct": true, "least_direct_gap_eV": 1.13, "density_g_per_cm3": 5.54, "volume_Å3_per_atom": 37.82, "magnetic_order": "antiferromagnetic", "kind_of_order_is_decided_in_this_method": true, "net_moment_μB_per_formula_unit": 0.0, "formation_energy_with_spin_orbit_eV_per_atom": -1.323, "band_gap_with_spin_orbit_eV": 0.96, "dimensions_of_bonding": 3, "is_polar": false, "nearest_neighbours_Å": {"Pu–Br": 2.88, "Pb–Br": 3.02, "Tl–Br": 3.27}, "neighbours": {"Tl": "6 Br at 3.27 Å [TlBr₆ octahedron, angles 85 to 95°]", "Pb": "6 Br at 3.02 Å [PbBr₆ octahedron, angles 81 to 94°]", "Pu": "6 Br at 2.88 Å [PuBr₆ octahedron, angles 85 to 94°]", "Br": "1 Pu at 2.88 Å, 1 Pb at 3.02 Å and 1 Tl at 3.27 Å"}, "lowest_mixture_of_other_formulas": [{"formula": "Tl2PuBr5", "space_group": "Pnma", "share_of_atoms": 0.444, "formation_energy_eV_per_atom": -1.49, "structure_is_from": "Alexandria"}, {"formula": "PbBr2", "space_group": "Pnma", "share_of_atoms": 0.333, "formation_energy_eV_per_atom": -1.055, "structure_is_from": "the Materials Project"}, {"formula": "PuBr3", "space_group": "C2/m", "share_of_atoms": 0.222, "formation_energy_eV_per_atom": -1.936, "structure_is_from": "the Materials Project"}], "energy_above_that_mixture_meV_per_atom": 56}, "structure": {"cell": {"a": 7.649, "c": 13.436}, "sites": [["Tl", "2b", 0, 0, 0], ["Pb", "2c", "1/3", "2/3", 0.25], ["Pu", "2d", "2/3", "1/3", 0.25], ["Br", "12i", 0.0141, 0.3715, 0.6269]], "relaxed_in": "r²SCAN+rVV10", "before_relaxation": {"source": "a calculated one from the Alexandria database", "space_group": "P-31c", "cell": {"a": 7.741, "c": 14.097}, "sites": [["Tl", "2b", 0, 0, 0], ["Pb", "2c", "1/3", "2/3", 0.25], ["Pu", "2d", "2/3", "1/3", 0.25], ["Br", "12i", 0.0163, 0.3704, 0.6336]]}}, "notes_on_the_results": {"notes": ["Through its 6 Br, Tl shares corners with 6 Pb and 6 Pu. Through its 6 Br, Pb shares edges with 3 Pu, and corners with 6 Tl. Through its 6 Br, Pu shares edges with 3 Pb, and corners with 6 Tl.", "The formation energy is relative to hcp Tl, fcc Pb, distorted δ-Pu (not its usual form, antiferromagnetic in r²SCAN+rVV10, unlike the real metal) and solid Br₂.", "In its magnetic order, a distortion shifts atoms by up to 0.02 Å, which is averaged out in the structure that is given. Before that averaging, Pu has 6 Br (4 at 2.87 and 2 at 2.89 Å).", "Spin–orbit coupling changes the gap by at most a third, and on average narrows the direct gaps by under a third of the least one, so the bands are taken not to be inverted by it. Its band edges weren't searched for again with spin–orbit coupling, so its gap with that may be too wide."]}, "run_times": {"relaxation_and_ground_state": ["The learned potential PET-OMat, first guess at the structure, which DFT may not use (18 atoms): 11 s on 4 vCPUs (AMD EPYC).", "r²SCAN+rVV10 single point (18 atoms, 18 k-points, spin-polarised): 2.8 min on 4 vCPUs (Intel Xeon).", "r²SCAN+rVV10 single point, 11 runs (spin-polarised): from 26 s (18 atoms, 48 k-points, light settings) to 8.9 min (36 atoms, 24 k-points, light settings) on 16 vCPUs (Intel Xeon), summing to 34 min.", "r²SCAN+rVV10 relaxation, 6 runs (spin-polarised): from 2.0 min (18 atoms, 75 k-points, 2 steps) to 49 min (36 atoms, 45 k-points, 6 steps) on 16 vCPUs (Intel Xeon), summing to 1.7 h.", "r²SCAN+rVV10 single point with band energies, 3 runs (36 atoms, spin-polarised): from 4.6 min (6 k-points, bands at 11 k-points) to 14 min (45 k-points, bands at 58 k-points) on 16 vCPUs (Intel Xeon), summing to 28 min.", "r²SCAN+rVV10+SOC single point with band energies (36 atoms, 6 k-points, bands at 11 k-points): 50 min on 16 vCPUs (Intel Xeon).", "Together these used 57 vCPU-hours."]}}